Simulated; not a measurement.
{"step": "CHCHO* → HCO* + CH*", "face": "Mo(321)", "about": "Part of a network of reactions for the thermal atomic layer deposition of Mo on itself. The slab was cut from the crystal at rev-vdW-DF2's lattice (a = 3.149 Å), and is 8.2 Å thick, with its lowest 45% of atoms held. It has narrow (110) terraces, between close-packed steps. In rev-vdW-DF2's tests of this slab with Cl, CO and an adatom, a finer k-mesh than the energies' moved an energy of adsorption by up to 0.02 eV (0.9%), a wider cell (where the site was the same) by 0.010 eV (0.5%), and more held layers by 0.007 eV (0.4%), where the percentages are of those energies' mean size.", "method": "Plane-wave PAW DFT in our DFT code. rev-vdW-DF2 made the structures and vibrations, from starts that learned potentials proposed, and r²SCAN+rVV10, optB88-vdW and RPBE are single points on those structures. optB88-vdW is close kin to rev-vdW-DF2, so their agreement shows little, and RPBE has no dispersion, so it binds large fragments too weakly. A star marks what is adsorbed. Each fragment is alone in its cell on a clean face, where a film that grows is crowded and rough. Energies are electronic, with no zero-point energy unless they say so. The slab is Mo66, with its lowest 30 atoms held, in a cell of 1.11 nm² by 25 Å, with a dipole correction. Its k-mesh is 2×2 shifted for structures and 3×3 for energies, which are extrapolated from a Gaussian smearing of 0.2 eV. Each energy had a search for lower electronic states. rev-vdW-DF2's also tested for a magnet, and the other methods have spin only where it found one. Wavenumbers are with the slab held still, so by the reduced mass the stretch of a bond to one of its atoms is too low, by up to about half where that atom is much the lighter. Reactants and products are each at their lowest found, and apart, from runs that aren't among those timed here. Atoms count as bonded within 1.22 times the sum of their covalent radii plus 0.1 Å, and hollows of different stacking aren't told apart.", "search": "The learned potential PET-MAD began 18 scans and 40 guesses with the bonds half made, and refined the lowest, which it also tried at 24 other places. Another learned potential climbed from 32 copies of the lowest tops. DFT tried 4 of the lowest paths, and a lower one may exist. Moves between sites and conformers are taken to be faster than the step. One calculator jumped between all these structures, which is the likely cause of any warning on its trajectory's energy.", "known_errors": ["Against 15 barriers of small molecules on Ru, Rh, Ir and NiAl, derived from measurements (three are those of functionals that match molecular beams, one of them RPBE), the mean absolute error was 0.41 eV (46% of the mean size) in rev-vdW-DF2, 0.50 (55%) in r²SCAN+rVV10, 0.35 (39%) in optB88-vdW and 0.16 (18%) in RPBE. On average rev-vdW-DF2 put the 7 from the gas 0.56 eV (77%) too low, the 5 splittings on the surface 0.29 eV (31%) too low and the 3 recombinations 0.28 eV (22%) too high. In rev-vdW-DF2, 29 differences between them of over 0.2 eV (0.87 on average) were 58% off, and 86% had the right sign. So rev-vdW-DF2 missed our pass mark (0.2 eV and 25%, with differences under 50% off and 85% right in sign). RPBE met it. Trends between faces are barely tested. No measured case had a halogen, a precursor or a large ligand, or was on Mo or a silicide.", "A random 162 steps were searched again on PET-MAD alone, about three times as hard and from another seed. In rev-vdW-DF2 its top was over 0.1 eV lower (about 14% of a typical barrier) in 24, and that much higher in 11. Only 10 of the lower ones were converged saddles that lead to the products, and those were at most 0.5 eV lower.", "As a test of the program alone, VASP made r²SCAN+rVV10 single points on the same structures for 1099 steps of smaller fragments without spin. Its barriers differed from our DFT code's by a mean 0.004 eV (0.6% of their mean size), and by at most 0.03."], "outcome": "The top is a saddle that was converged on DFT's forces, with a negative curvature along its mode. DFT relaxations from its two sides gave the structures before and after it. Those could stop at 0.05 eV/Å, so either may be a shelf and no true minimum.", "top_above_the_reactants_eV": {"rev-vdW-DF2": 0.91, "r²SCAN+rVV10": 0.98, "optB88-vdW": 0.97, "RPBE": 0.93, "range": "0.07 eV, 7% of their mean size (0.07 eV without RPBE)"}, "reaction_energy_eV": {"rev-vdW-DF2": -0.09, "r²SCAN+rVV10": -0.13, "optB88-vdW": -0.02, "RPBE": 0.01, "range": "0.14 eV, of values near zero (0.11 eV without RPBE)", "signs": "too near zero to tell"}, "rates": {"about": "By transition-state theory, at kT/h over the highest in free energy of the top and the two sides, with no tunnelling, diffusion or count of equivalent paths. Where two fragments meet, a constant is per site, and is to be multiplied by both coverages. The adsorbate's atoms vibrate harmonically on a rigid slab, with imaginary modes and those under 50 cm⁻¹ raised to that, which understates the entropy of what is loosely bound.", "°C": [200, 300, 400], "forward": {"rev-vdW-DF2_zero_point_change_to_the_top_eV": -0.1, "rev-vdW-DF2_prefactor_over_the_top_at_300_°C_per_s": "6.8e+12", "log10_rate_constant_per_s": {"rev-vdW-DF2": [4.1, 5.7, 6.8], "r²SCAN+rVV10": [3.4, 5.1, 6.3], "optB88-vdW": [3.6, 5.2, 6.4], "RPBE": [4.0, 5.6, 6.7], "range": [0.7, 0.6, 0.5], "range_without_RPBE": [0.7, 0.6, 0.5]}}, "backward": {"rev-vdW-DF2_zero_point_change_to_the_top_eV": 0.02, "rev-vdW-DF2_prefactor_over_the_top_at_300_°C_per_s": "5.0e+12", "log10_rate_constant_per_s": {"rev-vdW-DF2": [1.8, 3.7, 5.0], "r²SCAN+rVV10": [0.6, 2.7, 4.2], "optB88-vdW": [2.0, 3.8, 5.1], "RPBE": [2.7, 4.5, 5.7], "range": [2.1, 1.8, 1.5], "range_without_RPBE": [1.4, 1.1, 0.9]}}}, "in_rev-vdW-DF2": {"apart": {"CHCHO*": "C to 2 Mo (×2); O to 2 Mo", "CH*": "C to 4 Mo", "HCO*": "C to 3 Mo; O to 2 Mo"}, "along_the_path": {"before": {"eV_against_the_top_on_the_structures_mesh": -0.67, "parting_C1–C3_Å": 1.43, "bonded": "C to 4 Mo; H to 1 Mo; C to 1 Mo; O to 2 Mo"}, "top": {"eV_against_the_top_on_the_structures_mesh": 0.0, "parting_C1–C3_Å": 1.93, "bonded": "C to 4 Mo; H to 1 Mo; C to 2 Mo; O to 1 Mo"}, "after": {"eV_against_the_top_on_the_structures_mesh": -0.52, "parting_C1–C3_Å": 3.1, "bonded": "C to 4 Mo; C to 2 Mo; O to 1 Mo"}}, "at_the_top": {"bonds_to_the_slab_Å": {"C1–Mo(s)": [2.2, 2.21, 2.24, 2.28], "H2–Mo(s)": [2.17], "C3–Mo(s)": [2.08, 2.69], "O5–Mo(s)": [1.99]}, "own_bonds_Å": {"C1–H2": 1.14, "C3–H4": 1.11, "C3–O5": 1.33}, "bader_charge_e": -1.56, "bader_charges_e": {"C1": -0.9, "H2": 0.01, "C3": 0.36, "H4": 0.04, "O5": -1.09}, "work_function_eV": {"clean": 4.45, "with_it": 4.51}, "d_band_centre_of_the_bonded_atoms_when_clean_eV": -0.19, "largest_move_of_a_slab_atom_Å": 0.25, "wavenumbers_cm-1": "319i 128 239 349 400 440 471 501 580 867 929 1111 1235 2595 2884", "structure_Å": "C1 0.00 0.00 0.25; H2 0.64 0.47 1.06; C3 -1.18 -0.57 1.66; H4 -0.54 -0.63 2.56; O5 -2.21 0.27 1.80; Mo(s) -1.25 0.70 -1.42; Mo(s) 0.84 -1.20 -1.45; Mo(s) 1.67 1.25 -0.68; Mo(s) -1.09 -1.91 0.07; Mo(s) -3.34 0.03 0.18"}}, "run_times": ["a search for a fragment's poses with the learned potential PET-MAD (71 atoms): 291 s on 16 vCPUs (AMD EPYC).", "a search for a step's saddles with the learned potential PET-MAD (71 atoms): 1,323 s on 16 vCPUs (Intel Xeon).", "rev-vdW-DF2 search for a saddle and its ends in our DFT code, with the learned potential PET-MAD choosing the steps, 2 runs (71 atoms): 1,182 to 1,382 s each on 16 vCPUs (Intel Xeon).", "rev-vdW-DF2 relaxation of a slab in our DFT code (66 atoms): 29 s on 16 vCPUs (AMD EPYC).", "rev-vdW-DF2 single point on a slab in our DFT code, with a search for lower electronic states, 3 runs (66 to 71 atoms): 16 to 1,073 s each on 16 vCPUs (AMD EPYC, Intel Xeon).", "r²SCAN+rVV10 single point on a slab in our DFT code, with a search for lower electronic states, 2 runs (66 to 71 atoms): 117 to 190 s each on 16 vCPUs (AMD EPYC).", "optB88-vdW single point on a slab in our DFT code, with a search for lower electronic states, 2 runs (66 to 71 atoms): 36 to 107 s each on 16 vCPUs (AMD EPYC, Intel Xeon).", "RPBE single point on a slab in our DFT code, with a search for lower electronic states, 2 runs (66 to 71 atoms): 34 to 40 s each on 16 vCPUs (AMD EPYC).", "searches for saddles and their ends with a learned potential, and not DFT (71 atoms): 35 s on one shared H100.", "rev-vdW-DF2 force constants of an adsorbate by finite differences in our DFT code (71 atoms): 951 s on 16 vCPUs (Intel Xeon)."]}